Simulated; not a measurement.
{"formula": "DyMn2", "space_group": "Fd-3m", "property": "electric field gradients and quadrupole couplings", "method": {"name": "r²SCAN", "program": "our DFT code", "known_error": "In our tests on 74 crystals, none a known magnet or with a U, 83 quadrupole couplings lay typically 10% from the measured ones, but small ones can be far off, and in four salts with nearly degenerate d orbitals Fe's Mössbauer splittings were mostly 1.6 to 3 times too large."}, "notes": ["The gradients are for atoms at rest. Vzz is the tensor's principal value of largest size. A coupling is the size of eQVzz/h, for the isotope's tabulated quadrupole moment Q (Stone, IAEA, INDC(NDS)-0833, 2021).", "The gradients are those of the magnetic state, whose order, uneven filling of the orbitals or slight distortion can give a site a gradient or an asymmetry that the structure's symmetry forbids. Where it makes a site's atoms differ, the largest is given. An NQR line leaves out the hyperfine field of that order, which would split it.", "In our tests on five metals of lanthanides with 4f in the core, each relaxed in both codes, our DFT code's and VASP's gradients at atoms other than the lanthanide and Pt differed by up to a quarter, and small ones and their asymmetries by more.", "Any hyperfine field from the 4f moments of Dy is left out.", "The remaining notes are on the crystal's structure and ground state.", "Dy is calculated as trivalent, with its 4f electrons held in the core, so their moment and levels are left out. Its PAW file is pslibrary's, regenerated with an added f projector that was set by agreement with VASP.", "r²SCAN can give a metal moments that are too large, or that the real one lacks, and can choose the wrong order.", "r²SCAN's large moments on Mn made several metals' volumes over 5% too large in our tests."], "caution": "Some of these results are doubtful; see the notes after them.", "structure": {"origin_choice": 2, "cell": {"a": 7.815}, "sites": [["Dy", "8a", 0.125, 0.125, 0.125], ["Mn", "16d", 0.5, 0.5, 0.5]], "relaxed_in": "r²SCAN", "starting_structure": "a calculated one from the Materials Project"}, "values": {"sites": {"Dy": {"Vzz_1e21_V_per_m2": null}, "Mn": {"Vzz_1e21_V_per_m2": -2.04, "asymmetry": 0.95, "Vzz_axis": "at 41° to its shortest bond (to Mn)", "isotope": "55Mn", "quadrupole_coupling_size_MHz": 16.3, "highest_NQR_line_MHz": 4.34}}}, "ground_state": {"method": "r²SCAN", "program": "our DFT code", "energy_above_hull_meV_per_atom": 0, "magnetic_order_without_4f_moments": "antiferromagnetic"}, "notes_on_the_results": {"notes": ["In 10²¹ V/m², Vzz comes out as −5.37 (asymmetry 0.56) at Dy. That isn't given as a value, since the 4f electrons are frozen as a round shell, which leaves out their own gradient.", "By Löwdin's projections, Mn's d orbitals hold 5.50 electrons, and dxy + dx²−y² − (dxz + dyz)/2 − dz² is −0.07, with z along the axis of Vzz. These counts move charge from anions to cations, so they compare only between sites with like neighbours, and to about 0.03 electron. A positive imbalance makes Vzz more positive, but uneven p orbitals, which aren't counted, often outweigh it.", "Where the asymmetry is near 1, Vzz's sign and axis say little.", "The remaining notes are on the crystal's structure and ground state.", "In its magnetic order, a distortion strains the crystal by up to 0.8% and shifts atoms by up to 0.07 Å, which is averaged out in the structure that is given."]}, "run_times": {"this_property": ["Our DFT code, r²SCAN single point with electric field gradients, 2 runs (12 atoms, spin-polarised): 46 s (392 k-points) and 61 s (768 k-points) on 16 vCPUs (AMD EPYC).", "Our DFT code, r²SCAN single point (12 atoms, 392 k-points, spin-polarised): 53 s on 16 vCPUs (AMD EPYC).", "Together these used 43 vCPU-minutes."]}}